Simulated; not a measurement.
{"formula": "YGaPo2", "space_group": "R-3m", "property": "spin–orbit splittings at the band edges", "method": {"name": "r²SCAN with spin–orbit coupling", "program": "dft", "known_error": "In our tests on 11 semiconductors with no atom heavier than tellurium, r²SCAN's split-off energies were typically 5% under the measured ones (in Carrier and Wei, arXiv:cond-mat/0403409), while its gaps are usually too narrow, and its spin splittings have had only one test against measurement (Sakano et al., arXiv:1205.3005)."}, "notes": ["The bands, and so the gap, were made self-consistent with spin–orbit coupling, with no atom moved.", "The remaining notes are on the crystal's structure and ground state.", "Nearly all the compounds of Po from which the hull is built are copies of like elements' compounds, so a missing competing phase is likelier than usual.", "Without spin–orbit coupling, the gap in r²SCAN+rVV10 of a compound of Pb, Bi or Po can be far wider than the real one, as it is in PbTe and Bi₂Te₃.", "With spin–orbit coupling a gap in r²SCAN+rVV10 is usually too narrow, so it needn't be nearer the real one than the gap without."], "caution": "The crystal's structure or ground state is in some doubt; see the notes after the results.", "structure": {"cell": {"a": 4.439, "c": 23.029}, "sites": [["Ga", "3a", 0, 0, 0], ["Y", "3b", 0, 0, 0.5], ["Po", "6c", 0, 0, 0.2478]], "relaxed_in": "r²SCAN+rVV10", "starting_structure": "a guess, made by putting other elements into a known structure and scaling its cell"}, "values": {"r²SCAN_gap_without_the_coupling_eV": 0.16, "r²SCAN_gap_with_the_coupling_eV": 0.0}, "ground_state": {"method": "r²SCAN+rVV10", "program": "dft", "energy_above_hull_meV_per_atom": 94, "magnetic_order": "none"}, "notes_on_the_results": {"notes": ["With the coupling any gap is under 0.05 eV in this functional, so there are no band edges to tell of.", "The remaining notes are on the crystal's structure and ground state.", "The crystal's strongest bonds, judged by their lengths, formed layers before its relaxation, and now form a three-dimensional network.", "Spin–orbit coupling takes the ground state's density of states at the Fermi level from 0.00 to 0.02 per eV per atom."]}, "run_times": {"this_property": ["r²SCAN single point, 2 runs (4 atoms): 5 s (75 k-points) and 11 s (338 k-points) on 4 vCPUs (Intel Xeon).", "r²SCAN single point with band energies, 2 runs (4 atoms, 196 k-points): 8 s (bands at 8 k-points) and 16 s (bands at 99 k-points) on 4 vCPUs (Intel Xeon).", "r²SCAN+SOC single point with band energies (4 atoms, 108 k-points, with a search for the band edges over many further k-points): 32 s on 16 vCPUs (Intel Xeon).", "Together these used 11 vCPU-minutes."]}}